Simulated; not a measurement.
{"what": "The least recoil energy that knocks Hf(OH) off a surface, as in sputtering and in the ion step of plasma atomic layer etching", "surface": "amorphous HfO₂ with 6.7 OH per nm²", "kick": "It's given to the group Hf(OH), led by its Hf, along the outward normal. All its atoms get the same velocity, whereas a real collision usually hits one. Of a recoil of the Hf alone, only 91% would be the motion of the group as a whole, so its threshold could be quite different.", "series": "Other records change the material, its ending, the modifier, its coverage, the kicked atoms or the angle.", "method": "Born–Oppenheimer molecular dynamics in plane-wave PAW DFT, with r²SCAN in VASP, a cutoff of 400 eV and no dipole correction. It has Γ alone, Gaussian smearing of 0.08 eV, whose free energy it follows, and the PAW files H, Hf_pv and O.", "search": "The kicked atoms are given one common velocity, and the rest start still, at 0 K. Velocity Verlet moves them on VASP's forces, with no thermostat and a time step that keeps each move under about 0.1 Å. As bonds stretch, the electrons are solved again from spin-polarised starts, and a lower state is taken. A trial near the threshold then goes back to about where that state became the lower. The energy that it still gains is added to the outward motion of the kicked atoms and their ligands. A trial ends once the leading atom has turned back, or has come clear, with whatever it carries, by 2.5 Å more than the covalent radii's sum and at least 4 Å, or by 0.8 Å less once it's over the whole slab and pulled by under 0.2 eV/Å. One that does neither in 1.6 ps or 700 steps, or that nears the slab's next image, counts as not leaving. One that is clear counts as leaving if it has energy to spare. That is its kinetic energy along the normal, less the binding that remains and the numerical drift of the total energy, of which a hot molecule, or one with atoms that weren't kicked, is charged only its rise's share. The binding comes from the slab and the fragment calculated apart, each neutral and as it stands. Kicks are tried until one that takes it off and one that doesn't lie within 6%. That assumes that a stronger kick never does less, which can fail where the atom runs into others or can take them with it. Where that seemed likely, a weaker kick was tried too.", "limits": "This is one site and one direction, and counts only the first flight. What leaves is taken to be neutral, and the electrons stay in their lowest state that was found. Their total spin is free to change, which a real flight may be too quick for, and would then cost more. There are no vibrations, which would spread the threshold, and no spin–orbit coupling, which would lower it for a heavy open-shell atom. It isn't the ion energy at which sputtering begins, since an ion passes on only part of its energy, and that has to be turned outwards.", "check_against_measurements": "Three thresholds in r²SCAN were checked against electron-beam damage. A threshold's largest part is the energy to free an atom, which was checked by 24 elements' cohesive energies, without zero-point or spin–orbit terms. In r²SCAN those are a mean of 0.36 eV (6%) off, and the differences between elements 0.51 eV (25%), of which 94% have the right sign. The three thresholds meet the marks that were set beforehand, and those differences miss theirs, of 20%. Neither check has a surface of this sort, so it's unchecked.", "slab": "Hf₂₈H₁₄O₆₃, over 119 Å². The slab was cut from a glass that the learned potential PET-MAD-S 1.6 quenched from the melt, and that r²SCAN+rVV10 relaxed to zero stress. Its lower part is held, and carries three split water molecules. That potential placed the water, and annealed the slab, and r²SCAN+rVV10 then chose among several forms. This is one patch of 1.2 nm² of one glass, whose sites differ from each other and from other patches'. Its lattice is r²SCAN+rVV10's, from our DFT code. Its free atoms were relaxed in r²SCAN in VASP, to a largest force of 0.03 eV/Å.", "threshold_in_r²SCAN": {"eV": 14.7, "between_eV": [13.94, 14.71], "found": "where the spare energy vanishes, by interpolation", "the_Hf_leaves_just_above_it_as": "Hf(OH)₅"}, "doubts": ["Some of these results are doubtful; see the notes after them."], "the_kicked_atoms": {"about": "In r²SCAN, before the kick. Bonds are judged by distance, up to 1.25 times the covalent radii's sum, but none is counted between a compound's cations, and only one for an H on a non-metal. Bader's charges scatter by about 0.1 e between like atoms.", "kicked_mass_Da": 195.5, "depth_of_the_Hf_under_the_highest_atom_Å": 2.22, "bonds_to_the_rest_Å": {"Hf–O": [2.05, 2.11, 2.17, 2.2, 2.21, 2.35]}, "bonds_within_the_group_Å": {"Hf–O": [2.02], "O–H": [0.96]}, "in_the_way": "Going straight, a kicked Hf would pass 2.24 Å from H 98. They're 2.81 Å apart at rest, and their covalent radii sum to 2.06. That atom is carried off too.", "Bader_charges_e": {"the_kicked_Hf": 2.65, "the_whole_group": 1.96, "mean_of_the_atoms_that_hold_it": {"O": -1.32}}, "the_slab's_gap_on_these_k_points_eV": 4.29}, "frozen_removal_energy": {"about": "The energy to take the kicked atoms far away with every atom frozen, theirs and the slab's, as single points on the r²SCAN structure. The slab and the free atoms are each neutral, and each the lowest that a few starting spins led to. The other methods start from r²SCAN's electronic states, and only rVV10 has long-range dispersion. Nothing relaxes, so it's more than a desorption energy.", "eV": {"r²SCAN": 20.17, "r²SCAN+rVV10": 20.5, "PBEsol": 19.87, "RPBE": 17.65, "HSE06": 20.24}, "the_methods": "agree that it costs energy", "spread_eV": 2.85, "spread_%_of_r²SCAN's": 14.1, "moments_in_r²SCAN_μB": {"free Hf(OH)": 1, "the slab that is left": 3.0}}, "trials_in_r²SCAN": [{"kick_eV": 11.2, "outcome": "the Hf turned back", "after_fs": 434, "steps_calculated": 334, "highest_rise_of_the_group's_centre_Å": 3.79, "drift_of_the_total_energy_%_of_the_kick": 7.1}, {"kick_eV": 13.94, "outcome": "Hf(OH)₅ comes clear, but would fall back", "after_fs": 292, "steps_calculated": 222, "highest_rise_of_the_group's_centre_Å": 5.22, "kinetic_energy_along_the_normal_eV": 1.65, "binding_that_remains_eV": 2.83, "spare_eV": -1.33, "drift_of_the_total_energy_%_of_the_kick": 4.3}, {"kick_eV": 14.71, "outcome": "Hf(OH)₅ leaves", "after_fs": 260, "steps_calculated": 196, "highest_rise_of_the_group's_centre_Å": 5.18, "kinetic_energy_along_the_normal_eV": 2.49, "binding_that_remains_eV": 2.25, "spare_eV": 0.05, "drift_of_the_total_energy_%_of_the_kick": 4.3}, {"kick_eV": 15.52, "outcome": "Hf(OH)₅ leaves", "after_fs": 236, "steps_calculated": 181, "highest_rise_of_the_group's_centre_Å": 5.14, "kinetic_energy_along_the_normal_eV": 3.34, "binding_that_remains_eV": 3.02, "spare_eV": 0.12, "drift_of_the_total_energy_%_of_the_kick": 4.1}, {"kick_eV": 17.12, "outcome": "Hf(OH)₅ leaves", "after_fs": 188, "steps_calculated": 136, "highest_rise_of_the_group's_centre_Å": 4.65, "kinetic_energy_along_the_normal_eV": 5.1, "binding_that_remains_eV": 2.72, "spare_eV": 2.15, "drift_of_the_total_energy_%_of_the_kick": 3.7}, {"kick_eV": 28.54, "outcome": "Hf(OH)₅ leaves", "after_fs": 139, "steps_calculated": 119, "highest_rise_of_the_group's_centre_Å": 5.05, "kinetic_energy_along_the_normal_eV": 14.61, "binding_that_remains_eV": 2.16, "spare_eV": 12.18, "drift_of_the_total_energy_%_of_the_kick": 2.0}], "the_slowest_flight_that_left": {"about": "In r²SCAN, after the kick of 14.71 eV. The rise, the kinetic energy and the pull are along the normal, for the centre of mass of the kicked atoms with any ligands that hung on them, less any that have broken away. Their moment is that within the PAW spheres, which hold only part of it.", "columns": ["fs", "rise_Å", "kinetic_energy_eV", "the_cell's_potential_energy_eV", "pull_back_eV_per_Å", "moment_μB"], "rows": [[14.8, 0.55, 12.68, 1.61, 5.57, 0.0], [28.3, 1.0, 10.23, 2.94, 5.1, 0.0], [46.3, 1.53, 7.66, 4.12, 4.29, 0.0], [64.3, 2.01, 6.72, 6.22, -0.54, 0.0], [85.3, 2.53, 5.13, 7.54, 6.62, 0.0], [112.3, 3.02, 2.32, 8.07, 2.06, 0.0], [146.52, 3.51, 1.79, 8.74, 0.75, 0.0], [181.93, 4.0, 2.36, 9.3, -1.53, 0.0], [214.24, 4.51, 2.4, 9.74, 1.17, 0.0], [248.78, 5.02, 2.26, 10.48, -1.31, 0.0]], "hardest_pull_eV_per_Å": 6.88, "at_a_rise_of_Å": 2.63, "as_Hf(OH)₅_comes_clear": {"angle_from_the_normal_deg": 13, "kinetic_energy_of_its_sideways_motion_eV": 0.13, "kinetic_energy_of_its_rotation_and_vibration_eV": 1.42, "kinetic_energy_of_the_slab_eV": 1.22, "largest_move_of_an_atom_of_the_slab_Å": 1.54}}, "tests_of_the_method": {"The frozen removal energy in r²SCAN on a shifted 2×2 mesh": {"eV": 20.18, "difference_eV": 0.01, "difference_%": 0.0}, "The whole search in PBEsol, on the slab relaxed in it at the same lattice": {"eV": 9.24, "difference_eV": -5.44, "difference_%": -37.0, "between_eV": [9.058, 9.429], "what_leaves_instead": "HfH₄O₄"}, "The whole search in RPBE, on the slab relaxed in it at the same lattice": {"eV": 5.04, "difference_eV": -9.64, "difference_%": -65.7, "between_eV": [4.896, 5.096], "what_leaves_instead": "HfH₄O₄"}}, "structure": {"about": "In Å, with atoms counted from 0.", "cell": [[11.045, 0.0, 0.0], [-0.301, 10.819, 0.0], [0.0, 0.0, 27.0]], "symbols": ["O", "O", "O", "Hf", "Hf", "O", "O", "O", "Hf", "O", "Hf", "Hf", "O", "O", "O", "O", "O", "Hf", "O", "Hf", "Hf", "O", "O", "Hf", "O", "O", "O", "O", "O", "Hf", "O", "O", "Hf", "O", "Hf", "Hf", "O", "Hf", "O", "O", "O", "O", "O", "O", "O", "O", "Hf", "Hf", "Hf", "O", "O", "Hf", "O", "O", "Hf", "O", "O", "O", "O", "Hf", "O", "Hf", "O", "Hf", "O", "O", "O", "O", "Hf", "O", "Hf", "O", "Hf", "Hf", "O", "O", "O", "O", "Hf", "O", "O", "O", "O", "Hf", "O", "H", "H", "O", "H", "H", "O", "H", "H", "O", "H", "H", "O", "H", "H", "O", "H", "H", "O", "H", "H"], "positions": [[4.261, 1.958, 4.916], [9.528, 8.735, 4.066], [10.165, 4.413, 4.75], [1.026, 4.792, 4.981], [-0.088, 9.996, 4.558], [4.146, 7.474, 2.655], [6.901, 8.256, 4.61], [1.971, 3.436, 3.627], [3.057, 7.979, 4.209], [5.046, 4.194, 6.951], [2.333, 1.742, 4.914], [5.618, 2.347, 6.356], [9.872, 0.572, 5.287], [7.57, 2.533, 5.751], [1.544, 9.102, 3.87], [0.983, 5.385, 6.872], [2.018, 6.307, 4.3], [8.725, 8.243, 5.782], [9.403, 6.454, 6.39], [8.717, 4.309, 6.109], [5.617, 9.168, 6.042], [10.53, 9.066, 6.431], [4.179, 6.117, 8.322], [4.028, 4.005, 8.752], [4.279, 2.08, 8.061], [5.564, 0.263, 6.567], [1.72, 0.124, 5.932], [3.958, 7.954, 6.117], [6.887, 7.56, 6.973], [8.797, 1.012, 6.78], [7.66, 9.826, 6.836], [9.74, 2.813, 7.216], [-0.152, 6.857, 7.828], [7.726, 4.499, 7.956], [0.732, 10.249, 7.7], [0.517, 3.438, 7.92], [1.548, 3.061, 6.13], [6.206, 5.764, 7.69], [1.466, 8.172, 7.661], [9.408, 8.091, 8.781], [9.954, 0.171, 8.254], [10.307, 5.039, 8.591], [6.846, 1.814, 8.203], [5.77, 4.236, 9.596], [5.192, 9.052, 8.168], [2.795, 10.173, 8.544], [5.153, 0.299, 8.627], [3.387, 7.977, 8.179], [7.381, 8.693, 8.742], [0.966, 1.477, 8.329], [3.898, 2.865, 11.307], [7.477, 3.124, 9.606], [-0.066, 3.154, 10.221], [0.39, 6.869, 9.908], [4.187, 4.673, 12.787], [6.747, 6.88, 9.457], [0.449, 9.91, 9.72], [4.417, 0.178, 10.513], [6.678, 10.451, 9.485], [10.787, 1.066, 9.98], [8.286, 4.692, 10.79], [10.226, 5.152, 10.57], [8.856, 1.723, 10.241], [2.246, 10.091, 10.745], [2.098, 3.849, 9.15], [6.565, 1.866, 11.082], [7.947, 8.76, 10.816], [3.008, 8.112, 10.232], [10.157, 8.594, 10.735], [5.874, 5.315, 11.825], [7.424, 6.687, 11.365], [5.036, 2.801, 13.597], [7.913, 0.132, 11.122], [4.931, 1.331, 12.071], [1.57, 1.229, 11.053], [9.622, 10.518, 11.365], [6.248, 10.711, 12.688], [0.747, 5.051, 11.799], [1.865, 3.332, 11.153], [9.459, 6.837, 11.59], [3.193, 5.2, 11.007], [3.119, 10.683, 12.685], [0.988, 8.615, 11.84], [1.926, 6.802, 11.365], [6.962, 5.309, 5.578], [6.879, 6.044, 4.958], [6.892, 8.544, 3.691], [1.034, 0.885, 3.479], [0.503, 1.544, 3.021], [2.618, 3.776, 3.006], [4.565, 9.685, 4.312], [4.377, 10.627, 4.22], [3.936, 6.808, 2.0], [2.951, 6.45, 13.151], [3.157, 6.906, 13.975], [2.525, 10.725, 13.445], [2.353, 3.603, 13.231], [1.68, 4.172, 13.633], [5.418, 2.799, 14.479], [6.665, 7.632, 12.945], [6.067, 7.137, 13.53], [5.792, 4.867, 10.906], [4.914, 5.529, 14.464], [5.641, 5.211, 15.007], [6.16, 9.786, 12.997]], "held_atoms": [0, 1, 2, 3, 4, 5, 6, 7, 8, 9, 10, 11, 12, 13, 14, 15, 16, 17, 18, 19, 20, 21, 24, 25, 26, 27, 28, 29, 30, 31, 32, 33, 34, 35, 36, 37, 38, 42, 44, 47, 84, 85, 86, 87, 88, 89, 90, 91, 92], "kicked_atoms": [54, 102, 103], "direction_of_the_kick": [0, 0, 1], "moves_of_over_0.2_Å_by_the_end_of_the_trial_at_14.71_eV": {"O 40": [-0.21, -0.06, 0.15], "O 49": [-0.2, -0.07, -0.07], "O 50": [-0.32, -0.17, 0.88], "Hf 54": [-0.44, -0.2, 5.18], "O 57": [-0.1, 0.22, 0.01], "O 64": [0.02, -0.47, 0.02], "O 69": [-0.69, 0.29, 6.99], "Hf 70": [0.21, -0.18, -0.21], "O 71": [-0.35, 0.45, 3.16], "O 76": [0.05, 0.21, 0.22], "O 77": [0.19, -0.02, 0.13], "O 80": [-0.04, -0.08, -0.46], "O 81": [0.26, -0.29, 0.02], "Hf 83": [0.11, -0.05, -0.23], "O 93": [0.62, -0.68, 3.16], "H 94": [-0.23, -0.43, 2.47], "H 95": [0.39, -0.58, 0.08], "O 96": [-0.53, 0.36, 4.18], "H 97": [-0.61, -0.6, 4.22], "H 98": [0.15, 0.09, 2.19], "O 99": [-0.21, -1.44, -0.35], "H 100": [0.19, -1.52, -0.18], "H 101": [0.29, 1.03, 8.12], "O 102": [-1.9, -1.9, 5.19], "H 103": [-2.69, -1.61, 5.61], "H 104": [0.12, 0.44, 0.58]}}, "notes_on_the_results": {"doubts": ["At 14.71 eV, Hf(OH)₅ came clear with no moment, though it has an odd number of electrons when neutral. So it's probably an ion there, and the binding that remains, 2.25 eV (15% of the kick), includes the cost of making it neutral. As an ion, it may leave after a weaker kick."]}, "run_times": ["r²SCAN relaxation in VASP (105 atoms): 706 s on 32 vCPUs (Intel Xeon).", "single point in VASP (r²SCAN), 9 runs (94 to 105 atoms): 151 to 3,019 s each on 32 vCPUs (AMD EPYC, Intel Xeon).", "single points of a free atom or molecule in VASP, in several spin states (r²SCAN), 6 runs (3 to 11 atoms): 142 to 588 s each on 16 vCPUs (AMD EPYC, Intel Xeon).", "a leg of a r²SCAN trajectory in VASP, 15 runs (105 atoms): 519 to 4,773 s each on 32 vCPUs (AMD EPYC, Intel Xeon).", "PBEsol relaxation in VASP (105 atoms): 256 s on 32 vCPUs (AMD EPYC).", "a leg of a PBEsol trajectory in VASP, 15 runs (105 atoms): 168 to 4,624 s each on 32 vCPUs (AMD EPYC, Intel Xeon).", "single point in VASP (PBEsol), 6 runs (94 to 96 atoms): 147 to 234 s each on 32 vCPUs (AMD EPYC, Intel Xeon).", "single points of a free atom or molecule in VASP, in several spin states (PBEsol), 6 runs (9 to 11 atoms): 85 to 282 s each on 16 vCPUs (AMD EPYC, Intel Xeon).", "RPBE relaxation in VASP (105 atoms): 548 s on 32 vCPUs (Intel Xeon).", "a leg of a RPBE trajectory in VASP, 16 runs (105 atoms): 1,142 to 4,659 s each on 32 vCPUs (AMD EPYC, Intel Xeon).", "single point in VASP (RPBE), 10 runs (94 to 96 atoms): 151 to 326 s each on 32 vCPUs (AMD EPYC, Intel Xeon).", "single points of a free atom or molecule in VASP, in several spin states (RPBE), 10 runs (9 to 11 atoms): 101 to 249 s each on 16 vCPUs (AMD EPYC, Intel Xeon).", "single points in VASP (r²SCAN, r²SCAN+rVV10, PBEsol, RPBE), 2 runs (102 to 105 atoms): 197 to 778 s each on 32 vCPUs (AMD EPYC).", "single points of a free atom or molecule in VASP, in several spin states (r²SCAN, r²SCAN+rVV10, PBEsol, RPBE) (3 atoms): 173 s on 16 vCPUs (AMD EPYC).", "r²SCAN single point in VASP, with Bader's charges by critic2 (105 atoms): 172 s on 32 vCPUs (AMD EPYC).", "single points in VASP (r²SCAN, HSE06), 2 runs (102 to 105 atoms): 701 to 2,053 s each on 32 vCPUs (AMD EPYC).", "single points of a free atom or molecule in VASP, in several spin states (r²SCAN, HSE06) (3 atoms): 179 s on 16 vCPUs (AMD EPYC)."]}